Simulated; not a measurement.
{"formula": "ScAl3", "space_group": "Pm-3m", "property": "relaxed structure and ground state", "method": {"name": "vdW-DF-cx", "program": "VASP 6.6.1", "in_general": "The crystal is relaxed with density functional theory in VASP, a plane-wave PAW code, using vdW-DF-cx, a nonlocal van der Waals functional, with spin. DFT starts from a learned potential's guess (PET-MAD or PET-OMat) where that lies near the starting structure, and from the starting structure too where the guess goes far. A few collinear magnetic orders are tried wherever a moment survives, and the relaxation keeps the starting symmetry unless such an order lowers it. All this is at 0 K, for perfectly ordered crystals, without zero-point energy, spin–orbit coupling or a Hubbard U. VASP gives the energies, forces and stresses, and our own optimiser moves the atoms and the cell, with the stress corrected for the finite cutoff."}, "structure": {"cell": {"a": 4.085}, "sites": [["Sc", "1a", 0, 0, 0], ["Al", "3c", 0, 0.5, 0.5]], "relaxed_in": "vdW-DF-cx", "starting_structure": "a calculated one from the Materials Project", "before_relaxation": {"space_group": "Pm-3m", "cell": {"a": 4.088}, "sites": [["Sc", "1a", 0, 0, 0], ["Al", "3c", 0, 0.5, 0.5]]}}, "values": {"volume_Å3_per_atom": 17.04, "density_g_per_cm3": 3.07, "formation_energy_eV_per_atom": -0.48, "band_gap_eV": 0.0, "magnetic_order": "none"}, "notes_on_the_results": {"notes": ["Relaxed ScAl₃: space group Pm-3m, 4 atoms in the primitive cell, 17.04 Å³ per atom, 3.07 g/cm³", "Neighbours: Sc has 12 Al at 2.89 Å [cuboctahedron]. Al has 4 Sc at 2.89 Å and 8 Al at 2.89 Å [cuboctahedron].", "Formation energy: −0.480 eV per atom, from hcp Sc (space group P6_3/mmc) and fcc Al (space group Fm-3m).", "Magnetism: no moments survive from a start with parallel spins.", "Band gap (vdW-DF-cx): none, so it is a metal. The density of states at the Fermi level, averaged over about 0.1 eV, is 0.33 per eV per atom."]}, "run_times": {"this_calculation": ["VASP, vdW-DF-cx single point (4 atoms, 5×5×5 k-mesh, spin-polarised, light settings): 14 s on 16 vCPUs (Intel Xeon).", "The learned potential PET-OMat, finite-difference Hessian to precondition DFT's relaxation, 2 runs (4 atoms): 12 to 13 s each on 4 vCPUs (AMD EPYC).", "VASP, vdW-DF-cx relaxation, 2 runs (4 atoms): 49 s (250 k-points, 2 steps) and 52 s (1,458 k-points, 3 steps) on 16 vCPUs (AMD EPYC).", "VASP, vdW-DF-cx single point with band energies (4 atoms, 686 k-points, bands at 78 k-points): 24 s on 16 vCPUs (Intel Xeon).", "Together these used 39 vCPU-minutes."]}}